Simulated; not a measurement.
{"formula": "TlCa2AcSe4", "space_group": "P2/m", "property": "band gap", "method": {"name": "HSE06, without phonons or spin–orbit coupling, but for the values that name the coupling", "program": "dft", "known_error": "In our tests on 150 semiconductors to which it gave 1 to 4 eV, HSE06 missed the measured gap by 0.3 eV on average, and was up to about 1 eV too narrow in ionic ones."}, "notes": ["HSE06's band edges were sought on its k-mesh, at points where the ground state's bands lie at or near their edges, and where its own levels pointed to a narrower gap. So a place that symmetry doesn't fix is usually taken from those bands, and is only rough.", "The change that spin–orbit coupling makes to the gap is from HSE06 made self-consistent with it.", "Coordinates of k are in the reciprocal axes of the conventional cell."], "structure": {"cell": {"a": 7.484, "b": 4.36, "c": 7.571, "beta": 108.57}, "sites": [["Tl", "1a", 0, 0, 0], ["Ca", "1f", 0, 0.5, 0.5], ["Ca", "1g", 0.5, 0, 0.5], ["Ac", "1e", 0.5, 0.5, 0], ["Se", "2m", 0.253, 0, 0.7338], ["Se", "2n", 0.2692, 0.5, 0.2754]], "relaxed_in": "r²SCAN+rVV10", "starting_structure": "a calculated one from the Alexandria database"}, "values": {"band_gap_eV": 1.25, "gap_type": "indirect", "valence_top_at": "zone-boundary point k = (0.5, 0, 0)", "conduction_bottom_at": "Γ", "least_direct_gap_eV": 1.93, "least_direct_gap_at": "near k = (0.56, 0, −0.41)", "band_gap_with_spin_orbit_eV": 1.24, "least_direct_gap_with_spin_orbit_eV": 1.93}, "ground_state": {"method": "r²SCAN+rVV10", "program": "dft", "energy_above_hull_meV_per_atom": 73, "band_gap_eV": 0.91, "band_gap_with_spin_orbit_eV": 0.9, "magnetic_order": "none"}, "run_times": {"this_property": ["HSE06 single point with band energies (8 atoms, 72 k-points, bands at 7 k-points): 33 s on 32 vCPUs (Intel Xeon).", "HSE06 single point with band energies (8 atoms, 16 k-points, bands at 1 k-point): 20 s on 16 vCPUs (Intel Xeon).", "HSE06+SOC single point with band energies (8 atoms, 16 k-points, bands at 1 k-point): 3.8 min on 32 vCPUs (Intel Xeon).", "Together these used 2.4 vCPU-hours."]}}